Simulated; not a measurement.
{"formula": "HgBiAs", "space_group": "R3m", "property": "band gap", "method": {"name": "HSE06, without phonons or spin–orbit coupling, but for the values that name the coupling", "program": "dft", "known_error": "In our tests HSE06 closed several narrow gaps, of up to 0.3 eV, and an optical one of 0.75 eV. A zero can also be false where the real crystal has a lower symmetry."}, "values": {"band_gap_eV": 0.0, "band_gap_with_spin_orbit_eV": 0.0}, "structure": {"cell": {"a": 4.018, "c": 18.947}, "sites": [["Hg", "3a", 0, 0, 0], ["Bi", "3a", 0, 0, 0.4704], ["As", "3a", 0, 0, 0.2185]], "relaxed_in": "r²SCAN+rVV10", "starting_structure": "a calculated one from the Alexandria database"}, "ground_state": {"method": "r²SCAN+rVV10", "program": "dft", "energy_above_hull_meV_per_atom": 104, "band_gap_eV": 0.0, "band_gap_with_spin_orbit_eV": 0.0, "magnetic_order": "none"}, "notes_on_the_results": {"notes": ["When HSE06 is made self-consistent with spin–orbit coupling, there is still no gap."]}, "run_times": {"this_property": ["HSE06 single point with band energies (3 atoms, 196 k-points, bands at 6 k-points): 48 s on 16 vCPUs (AMD EPYC).", "r²SCAN+SOC single point with band energies (3 atoms, 320 k-points, with a search for the band edges over many further k-points): 30 s on 4 vCPUs (AMD EPYC).", "HSE06+SOC single point with band energies (3 atoms, 196 k-points, bands at 4 k-points): 2.3 min on 16 vCPUs (AMD EPYC).", "r²SCAN single point, 2 runs (3 atoms): 5 s (108 k-points) and 21 s (2,704 k-points) on 4 vCPUs (AMD EPYC).", "r²SCAN single point with band energies (3 atoms, 500 k-points, bands at 264 k-points): 18 s on 4 vCPUs (AMD EPYC).", "Together these used 55 vCPU-minutes."]}}